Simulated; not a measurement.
{"formula": "RnF4", "space_group": "P2_1/c", "property": "relaxed structure and formation energy", "method": {"name": "r²SCAN+rVV10", "program": "our DFT code", "known_error": "On crystals of molecules or chains in our tests, it missed measured formation enthalpies by 0.07 eV per atom and volumes by 3% on average; but in 131 F-rich crystals, r²SCAN+rVV10, mostly without a U, made every volume smaller than the measured one, by 6% on average."}, "notes": ["A learned potential took the relaxation's first steps, and DFT finished it. No distortion of lower symmetry was looked for, except any that an order of spins or orbitals brings, so the crystal may be unstable against one.", "The values with spin–orbit coupling rest on a further run, with no atom moved. All the others leave it out. In our tests on six compounds, our DFT code and VASP differed by 0.01 eV per atom on average in the coupling's effect on the formation energy.", "The hull is built from a list of measured and predicted phases of these elements, in the same method. Most of those were relaxed by a learned potential and then loosely by DFT, which in a few left the potential's cell as it was.", "The cohesive energy is relative to free atoms, and not to free molecules.", "A label such as F1 counts that element's sites, in the structure's order.", "Nearly all the compounds of Rn from which the hull is built are copies of like elements' compounds, so a missing competing phase is likelier than usual.", "In a crystal of molecules, the gap in r²SCAN+rVV10 was typically 35 to 45% narrower than by G₀W₀ in our tests."], "values": {"formation_energy_eV_per_atom": -1.081, "energy_above_hull_meV_per_atom": 0, "cohesive_energy_eV_per_atom": 1.79, "band_gap_eV": 3.27, "gap_is_direct": false, "least_direct_gap_eV": 3.37, "density_g_per_cm3": 6.17, "volume_Å3_per_atom": 16.05, "magnetic_order": "none", "formation_energy_with_spin_orbit_eV_per_atom": -1.188, "band_gap_with_spin_orbit_eV": 3.17, "least_direct_gap_with_spin_orbit_eV": 3.32, "dimensions_of_bonding": 0, "is_polar": false, "nearest_neighbours_Å": {"Rn–F": 2.04}, "neighbours": {"Rn": "4 F at 2.04 Å", "F1": "1 Rn at 2.04 Å", "F2": "1 Rn at 2.04 Å"}, "lowest_mixture_of_other_formulas": [{"formula": "RnF6", "space_group": "R-3", "share_of_atoms": 0.7, "formation_energy_eV_per_atom": -1.135, "structure_is_by_analogy": true}, {"formula": "RnF2", "space_group": "I4/mmm", "share_of_atoms": 0.3, "formation_energy_eV_per_atom": -0.941, "structure_is_by_analogy": true}], "energy_above_that_mixture_meV_per_atom": -4}, "structure": {"cell": {"a": 4.699, "b": 5.547, "c": 6.981, "beta": 118.1}, "sites": [["Rn", "2a", 0, 0, 0], ["F", "4e", 0.0404, 0.0148, 0.3039], ["F", "4e", 0.4279, 0.6803, 0.6245]], "relaxed_in": "r²SCAN+rVV10", "before_relaxation": {"source": "a guess, made by putting other elements into another crystal's structure, with its cell estimated from like compounds, by learned potentials and a fit to DFT's volumes", "space_group": "P2_1/c", "cell": {"a": 5.042, "b": 5.797, "c": 7.079, "beta": 124.46}, "sites": [["Rn", "2a", 0, 0, 0], ["F", "4e", 0.0533, 0.0312, 0.3086], ["F", "4e", 0.439, 0.6594, 0.6632]]}}, "notes_on_the_results": {"notes": ["The strongest bonds, judged by their lengths, form separate RnF₄ groups, and the shortest contact between those is F–F at 2.76 Å.", "The formation energy is relative to Rn atoms and F₂ molecules.", "Another structure of this formula, one built by analogy with a form of TeF₄, in space group Cmce, lies 14 meV per atom above the crystal.", "Spin–orbit coupling, left out unless a result names it, is strong in Rn. In our tests it narrowed the gap of well-separated Rn atoms by 1.0 eV and RnF₂'s by 0.6, and lowered RnF₂'s formation energy by 0.4 eV per Rn atom.", "Radon has no stable isotope, so this crystal is radioactive.", "No moments survive from a start with parallel spins.", "The band gap is indirect, from a point near k = (0.17, 0, −0.02) to a point near k = (0.45, 0, −0.66). The least direct gap lies at Γ. Here k is in the reciprocal axes of the conventional cell."]}, "run_times": {"relaxation_and_ground_state": ["The learned potential PET-MAD, first guess at the structure, which DFT may not use (10 atoms): 9 s on 4 vCPUs (AMD EPYC).", "Our DFT code, r²SCAN+rVV10 single point, 2 runs (10 atoms): 14 s (40 k-points) and 65 s (60 k-points, spin-polarised) on 4 vCPUs (Intel Xeon).", "Our DFT code, r²SCAN+rVV10 relaxation, unconverged (10 atoms, 60 k-points, 30 steps): 2.3 min on 16 vCPUs (Intel Xeon).", "Our DFT code, r²SCAN+rVV10 relaxation, 2 runs (10 atoms): 20 s (240 k-points, 2 steps) and 99 s (60 k-points, 32 steps) on 16 vCPUs (Intel Xeon).", "Our DFT code, r²SCAN+rVV10 single point with band energies (10 atoms, 60 k-points, bands at 107 k-points): 13 s on 16 vCPUs (Intel Xeon).", "Our DFT code, r²SCAN+rVV10 single point with band energies, 2 runs (10 atoms, 60 k-points): 20 s (bands at 28 k-points) and 23 s (bands at 22 k-points) on 4 vCPUs (Intel Xeon).", "Our DFT code, r²SCAN+rVV10+SOC single point with band energies (10 atoms, 40 k-points, bands at 13 k-points): 28 s on 16 vCPUs (Intel Xeon).", "Together these used 88 vCPU-minutes."]}}